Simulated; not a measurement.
{"formula": "LiGdCu2F8", "space_group": "I222", "property": "effective masses", "method": {"name": "r²SCAN without spin–orbit coupling or phonons, as the bare bands' conductivity masses, averaged over each edge's carriers at 300 K", "program": "The DFT code and BoltzTraP2 26.3.1"}, "notes": ["A carrier's mass is the harmonic mean over directions.", "The distance to the next band is the least at one k-point, among the states within 0.1 eV of the edge.", "A density-of-states mass is that of one band with both spins which would hold as many carriers.", "Spin–orbit coupling on its heavy atoms can change the masses markedly.", "The moments are held in their order, which a real crystal may have lost at 300 K. Another order, even of nearly the same energy, can halve or double a heavy mass.", "Values are capped at 50 mₑ. A heavier mass is only rough, and the interpolation's noise can make it far too light.", "Coordinates of k are in the reciprocal axes of the conventional cell.", "The remaining notes are on the crystal's structure and ground state.", "r²SCAN can choose the wrong magnetic order, or give one to a crystal that really has none."], "caution": "Some of these results are doubtful; see the notes after them.", "structure": {"cell": {"a": 4.933, "b": 5.498, "c": 10.481}, "sites": [["Li", "2a", 0, 0, 0], ["Gd", "2c", 0, 0, 0.5], ["Cu", "4j", 0, 0.5, 0.2808], ["F", "8k", 0.2132, 0.3341, 0.5933], ["F", "8k", 0.2209, 0.3494, 0.8448]], "relaxed_in": "r²SCAN", "starting_structure": "a calculated one, made by putting other elements into a structure from the Materials Project or the Crystallography Open Database and relaxing it with the learned potential PET-OMat"}, "values": {"electron_mass_mₑ": 7.5, "electron_masses_by_direction_mₑ": {"along c": 4.3, "along b": 8.1, "along a": 23}, "electron_density_of_states_mass_mₑ": 7.9, "effective_density_of_conduction_states_at_300_K_per_cm3": 5.5e+20, "conduction_bottom_at": "zone-boundary point k = (0.5, 0.5, 0)", "distance_to_the_next_conduction_band_of_its_spin_eV": 0.01, "distance_to_the_conduction_bottom_of_the_other_spin_eV": 2.71, "hole_mass_mₑ": 21, "hole_masses_by_direction_mₑ": {"along b": 12, "along a": 20, "along c": "over 50"}, "hole_density_of_states_mass_mₑ": 9.7, "effective_density_of_valence_states_at_300_K_per_cm3": 7.6e+20, "valence_top_at": "zone-boundary point k = (0, 0, 1)", "distance_to_the_next_valence_band_of_its_spin_eV": 0.01, "distance_to_the_valence_top_of_the_other_spin_eV": 0.63}, "ground_state": {"method": "r²SCAN", "program": "dft", "energy_above_hull_meV_per_atom": 19, "magnetic_order": "ferrimagnetic"}, "notes_on_the_results": {"notes": ["Holes, whose edge lies at the zone-boundary point k = (0, 0, 1): 11.9 mₑ along b, 19.8 along a and 110 along c, with a harmonic mean of 20.8. Their density-of-states mass, that of one band with both spins which would hold as many carriers as all their valleys do, is 9.74 mₑ. At the edge's own wavevector, the next band of its spin lies 0.18 eV lower. Among the states within 0.1 eV of the edge, that vertical distance falls to about 0.01 eV. The other spin's edge lies about 0.63 eV lower.", "The gap of these bands, 1.82 eV, is well under HSE06's, 5.18, but HSE06 can overstate the gaps of such compounds, so either may be the nearer.", "The remaining notes are on the crystal's structure and ground state.", "The crystal's relaxation began in space group I422 with 12 atoms in the primitive cell, and didn't keep that symmetry.", "Without a U, the gap in r²SCAN of a compound with moments on an open d shell can be several times too narrow."], "on_the_method": {"known_error": "We have no test on magnets or on bands as narrow as its electrons' and holes', whose masses depend strongly on the functional, and whose real carriers often hop as small polarons."}}, "run_times": {"this_property": ["r²SCAN single point with band energies, 4 runs (12 atoms, 256 k-points, spin-polarised): from 25 s (bands at 112 k-points) to 67 s (bands at 299 k-points) on 16 vCPUs, summing to 3.2 min.", "BoltzTraP2, band interpolation and Boltzmann transport (12 atoms, 4 bands, 371 irreducible k-points): 5 s on 4 vCPUs (AMD EPYC).", "Together these used 51 vCPU-minutes."]}}